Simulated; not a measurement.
{"material": "amorphous Mg₀.₉Ge₀.₁O₁.₁ on InGaAs₂", "family": "amorphous insulators on silicon, germanium and other cubic channels", "design": {"channel": "InGaAs2", "host": "Mg", "guest": "Ge", "share": 0.1, "nitrogen": 0}, "what": "one periodic stack of amorphous Mg₀.₉Ge₀.₁O₁.₁ and InGaAs₂(001), with two interfaces", "formula": "Ga24In24Mg76As40Ge8O104", "method": "A stack is periodic, with two abrupt interfaces on InGaAs₂(001), and has no native oxide, interlayer, hydrogen or fixed charge. Both of the channel's faces end in Ga and In. The insulator has just enough extra anions to take the electrons of the faces' cut bonds. The channel is an unstrained, ordered cell of eight atoms, and not a random alloy. The insulator was melted and quenched between the faces by the learned potential PET-MAD, with every mass set to 25 u, under restraints that keep the channel whole, its back bonds free of anions, the anions apart and the film unpolarised. Then r²SCAN relaxed it for up to about eight steps at one k-point, with the channel's inner planes held, and lined up the two sides by the potentials at their atoms. The insulator's edges are medians over 6 cells of the glass alone, which PET-MAD quenched and r²SCAN relaxed. They are from PBE0 with 1/ε∞ of exact exchange, in one snapshot of PET-MAD's zero-point and 300 K vibrations. The channel's edges are HSE06's at r²SCAN's lattice, with the valence edge raised as spin–orbit coupling raises r²SCAN's. The code is our DFT code, but for the channel's lattice and spin–orbit shift and the glass's ε∞, which are VASP's.", "check_against_measurements": {"summary": "This method failed its check, against internal photoemission from one group on 12 channels and photoemission from seven groups on silicon. Between channels, a change in the insulator's conduction edge over the channel's valence edge was 0.68 eV off (root mean square), where 0.5 was allowed and predicting no change gives 0.70. A change of insulator was 0.69 eV off for electrons, against 0.64, and 0.87 for holes, against 0.92. Without silica, both were about twice as far off as predicting no change. Against internal photoemission, the conduction edges of insulators other than silica lay 0.5 eV too low on silicon, on average, and 0.5 eV too high on germanium. Barriers for holes were 0.7 eV too high on average, and Al₂O₃'s and HfO₂'s on silicon 0.9 to 2.3 eV too high. Nine of the alloy channels weren't compared, SiGe among them. The channel's gap, which the barrier for electrons subtracts, is unchecked, as are the density, the permittivity and the bonds.", "properties": {}}, "caveats": ["The potential feels no long-range field, and it sets where the ions near the interface end up, and so the interface's dipole. Melting eight pairs again in r²SCAN moved their mean barriers by up to 0.7 eV, and the standard errors leave that out.", "A stack has a gap if r²SCAN gives it over 0.3 eV at its one k-point. The others are averaged in, and the mean is unsound if they are the majority.", "By our own rule, a cell is partly crystallised if its cations' strongest Bragg peak is over half a perfect crystal's. Glassy ones have 0.15 to 0.4 of it, and some lie between.", "The hybrid's gaps of these glasses can miss those of real films by about 2 eV either way. Silica's is 9.9 eV against a measured 8.9 (Afanas'ev and Stesmans, 2000)."], "this_stack": {"electron_barrier_ev": 2.066, "hole_barrier_ev": 3.156, "r2scan_gap_at_one_k_point_ev": 1.47}, "mean_of_all_stacks": {"electron_barrier_ev": 2.107, "hole_barrier_ev": 3.115, "percent_with_a_gap": 90.0}, "partly_crystallised": false, "strongest_bragg_peak_of_the_cations": 0.209, "mean_atom_of_the_channel_faces": {"bonds_to_insulator_anions": 2.062, "bonds_to_insulator_cations": 0.625, "bonds_along_the_face": 0.0, "share_with_under_four_bonds": 0.062}, "largest_force_left_ev_angstrom": 0.115, "quench_ps": 14.1, "structure_from_learned_potential": {"lattice_angstrom": [[11.782, 0.0, 0.0], [0.0, 11.782, 0.0], [0.0, 0.0, 33.278]], "sites_fractional": [["Ga", 0.0505, 0.0017, 0.4463], ["In", 0.2022, 0.2559, 0.4425], ["Ga", 0.983, 0.506, 0.4414], ["In", 0.2156, 0.7026, 0.4445], ["Ga", 0.5181, 0.0252, 0.4368], ["In", 0.7702, 0.2686, 0.4464], ["Ga", 0.5155, 0.514, 0.4363], ["In", 0.7296, 0.7333, 0.4492], ["As", 0.0988, 0.3844, 0.3944], ["As", 0.3792, 0.146, 0.4014], ["As", 0.1228, 0.8615, 0.3986], ["As", 0.3822, 0.6281, 0.3989], ["As", 0.6246, 0.3727, 0.3966], ["As", 0.8998, 0.1212, 0.4058], ["As", 0.6172, 0.8728, 0.3997], ["As", 0.8763, 0.6353, 0.3974], ["Ga", 0.9962, 0.2445, 0.3538], ["In", 0.2553, 0.0031, 0.3562], ["Ga", 0.9966, 0.7499, 0.3534], ["In", 0.2515, 0.4992, 0.3535], ["Ga", 0.5013, 0.2518, 0.3537], ["In", 0.756, 0.0021, 0.3572], ["Ga", 0.5016, 0.7548, 0.3539], ["In", 0.7545, 0.5037, 0.353], ["As", 0.1151, 0.125, 0.3098], ["As", 0.385, 0.375, 0.3098], ["As", 0.1151, 0.625, 0.3098], ["As", 0.385, 0.875, 0.3098], ["As", 0.6151, 0.125, 0.3098], ["As", 0.885, 0.375, 0.3098], ["As", 0.6151, 0.625, 0.3098], ["As", 0.885, 0.875, 0.3098], ["Ga", 0.0, 0.0, 0.2655], ["In", 0.25, 0.25, 0.2655], ["Ga", 0.0, 0.5, 0.2655], ["In", 0.25, 0.75, 0.2655], ["Ga", 0.5, 0.0, 0.2655], ["In", 0.75, 0.25, 0.2655], ["Ga", 0.5, 0.5, 0.2655], ["In", 0.75, 0.75, 0.2655], ["As", 0.1151, 0.375, 0.2213], ["As", 0.385, 0.125, 0.2213], ["As", 0.1151, 0.875, 0.2213], ["As", 0.385, 0.625, 0.2213], ["As", 0.6151, 0.375, 0.2213], ["As", 0.885, 0.125, 0.2213], ["As", 0.6151, 0.875, 0.2213], ["As", 0.885, 0.625, 0.2213], ["Ga", 0.0, 0.25, 0.177], ["In", 0.25, 0.0, 0.177], ["Ga", 0.0, 0.75, 0.177], ["In", 0.25, 0.5, 0.177], ["Ga", 0.5, 0.25, 0.177], ["In", 0.75, 0.0, 0.177], ["Ga", 0.5, 0.75, 0.177], ["In", 0.75, 0.5, 0.177], ["As", 0.1151, 0.125, 0.1328], ["As", 0.385, 0.375, 0.1328], ["As", 0.1151, 0.625, 0.1328], ["As", 0.385, 0.875, 0.1328], ["As", 0.6151, 0.125, 0.1328], ["As", 0.885, 0.375, 0.1328], ["As", 0.6151, 0.625, 0.1328], ["As", 0.885, 0.875, 0.1328], ["Ga", 0.0004, 0.9988, 0.0874], ["In", 0.2476, 0.2537, 0.0865], ["Ga", 0.0026, 0.4978, 0.0882], ["In", 0.2593, 0.7444, 0.0851], ["Ga", 0.5019, 0.9969, 0.0895], ["In", 0.7558, 0.2476, 0.0874], ["Ga", 0.501, 0.5051, 0.0894], ["In", 0.7503, 0.754, 0.0846], ["As", 0.1221, 0.3896, 0.0403], ["As", 0.3987, 0.1293, 0.0459], ["As", 0.1156, 0.8685, 0.0402], ["As", 0.4073, 0.6273, 0.039], ["As", 0.6313, 0.3957, 0.0473], ["As", 0.9057, 0.1361, 0.0428], ["As", 0.6208, 0.8936, 0.0401], ["As", 0.8979, 0.6231, 0.041], ["Ga", 0.009, 0.2724, 0.9927], ["In", 0.263, 0.9973, 0.0054], ["Ga", 0.034, 0.7157, 0.9933], ["In", 0.2619, 0.5109, 0.9935], ["Ga", 0.4939, 0.2926, 0.008], ["In", 0.7575, 0.0353, 0.9984], ["Ga", 0.5394, 0.752, 0.9926], ["In", 0.7886, 0.4837, 0.9939], ["O", 0.6669, 0.2547, 0.8844], ["O", 0.1873, 0.8201, 0.9025], ["O", 0.5255, 0.8431, 0.7503], ["Mg", 0.7498, 0.0302, 0.8916], ["O", 0.6734, 0.3427, 0.6082], ["O", 0.0799, 0.3653, 0.789], ["Mg", 0.8292, 0.259, 0.8469], ["O", 0.8935, 0.8142, 0.637], ["O", 0.8854, 0.1096, 0.8711], ["O", 0.0686, 0.2049, 0.7113], ["Ge", 0.2066, 0.0137, 0.5831], ["O", 0.8115, 0.749, 0.5627], ["Mg", 0.2839, 0.2402, 0.6261], ["O", 0.3902, 0.8944, 0.8707], ["O", 0.4726, 0.4225, 0.4798], ["Ge", 0.8067, 0.7976, 0.9492], ["O", 0.6265, 0.1312, 0.4591], ["O", 0.8145, 0.6153, 0.863], ["O", 0.1189, 0.8967, 0.5772], ["O", 0.6876, 0.588, 0.6254], ["O", 0.6817, 0.7105, 0.959], ["Mg", 0.0541, 0.5111, 0.7637], ["O", 0.6135, 0.1776, 0.6696], ["Mg", 0.8636, 0.8537, 0.5114], ["Mg", 0.7624, 0.2685, 0.6559], ["O", 0.1623, 0.6576, 0.9699], ["O", 0.5843, 0.6772, 0.6993], ["O", 0.0142, 0.4368, 0.5489], ["O", 0.2448, 0.0, 0.7142], ["Mg", 0.0951, 0.2884, 0.5495], ["Mg", 0.4714, 0.8287, 0.6086], ["O", 0.4755, 0.9814, 0.4875], ["Mg", 0.7216, 0.3342, 0.7649], ["Mg", 0.5303, 0.5988, 0.6506], ["Ge", 0.4666, 0.0095, 0.8523], ["Mg", 0.4453, 0.4035, 0.9348], ["Mg", 0.7989, 0.993, 0.6875], ["O", 0.1633, 0.3546, 0.613], ["O", 0.9503, 0.3389, 0.8763], ["Mg", 0.5356, 0.263, 0.4777], ["Mg", 0.7401, 0.2917, 0.9412], ["O", 0.4867, 0.3258, 0.8259], ["O", 0.8482, 0.8882, 0.9868], ["Mg", 0.2433, 0.3507, 0.7895], ["Mg", 0.143, 0.7718, 0.7618], ["O", 0.057, 0.6827, 0.5481], ["Mg", 0.5248, 0.3074, 0.6481], ["Mg", 0.2628, 0.801, 0.848], ["Mg", 0.655, 0.9077, 0.7858], ["O", 0.7587, 0.3562, 0.7059], ["Mg", 0.4567, 0.1726, 0.7926], ["O", 0.633, 0.1131, 0.5651], ["Mg", 0.0928, 0.6107, 0.6792], ["Mg", 0.205, 0.0615, 0.8135], ["Mg", 0.2264, 0.9794, 0.9028], ["Mg", 0.622, 0.0295, 0.6291], ["Mg", 0.8639, 0.6815, 0.7454], ["O", 0.8696, 0.3267, 0.9776], ["O", 0.3567, 0.3439, 0.9862], ["O", 0.6665, 0.8841, 0.5976], ["Mg", 0.1147, 0.8212, 0.5232], ["O", 0.5977, 0.7237, 0.8717], ["O", 0.7771, 0.866, 0.9037], ["Mg", 0.4753, 0.6274, 0.8546], ["Mg", 0.9008, 0.6218, 0.5373], ["O", 0.9649, 0.9984, 0.6918], ["O", 0.2804, 0.0567, 0.9496], ["Mg", 0.9956, 0.0604, 0.5371], ["Mg", 0.5843, 0.6717, 0.7639], ["Mg", 0.1317, 0.3403, 0.6832], ["Mg", 0.4277, 0.6186, 0.5619], ["O", 0.3209, 0.6587, 0.8686], ["O", 0.1417, 0.1266, 0.5558], ["O", 0.1219, 0.063, 0.8667], ["O", 0.6205, 0.5995, 0.4665], ["O", 0.2177, 0.3015, 0.5047], ["Mg", 0.0063, 0.4283, 0.6095], ["O", 0.5677, 0.0178, 0.8917], ["O", 0.2379, 0.3849, 0.8497], ["Mg", 0.0867, 0.0424, 0.7294], ["O", 0.6548, 0.9131, 0.6764], ["Ge", 0.8145, 0.8654, 0.5959], ["Mg", 0.6467, 0.7958, 0.5447], ["Mg", 0.8013, 0.1289, 0.5786], ["O", 0.4252, 0.8372, 0.6717], ["Mg", 0.261, 0.4975, 0.6116], ["O", 0.0978, 0.2304, 0.9493], ["O", 0.7057, 0.8849, 0.5005], ["O", 0.9377, 0.717, 0.9452], ["Mg", 0.3508, 0.2719, 0.8607], ["Mg", 0.2777, 0.1365, 0.5123], ["Mg", 0.7952, 0.7884, 0.8477], ["O", 0.7312, 0.7336, 0.7832], ["O", 0.0054, 0.9366, 0.4962], ["O", 0.1465, 0.6288, 0.7926], ["Mg", 0.3871, 0.8703, 0.5153], ["O", 0.2348, 0.8916, 0.7966], ["O", 0.2412, 0.0745, 0.6291], ["O", 0.2551, 0.5439, 0.6675], ["Mg", 0.8373, 0.0704, 0.7841], ["O", 0.2983, 0.2878, 0.6826], ["O", 0.2932, 0.5161, 0.553], ["Mg", 0.7623, 0.5587, 0.8092], ["Mg", 0.8687, 0.362, 0.5256], ["O", 0.3242, 0.0037, 0.5493], ["O", 0.0542, 0.4697, 0.7075], ["O", 0.5533, 0.4926, 0.5598], ["Mg", 0.0458, 0.737, 0.8994], ["O", 0.7215, 0.3965, 0.827], ["Mg", 0.9767, 0.9801, 0.8439], ["O", 0.1623, 0.0965, 0.4671], ["Mg", 0.8984, 0.4382, 0.6933], ["O", 0.8197, 0.5875, 0.6983], ["Mg", 0.2998, 0.1601, 0.7218], ["Mg", 0.0715, 0.4044, 0.8459], ["Mg", 0.0039, 0.2338, 0.7684], ["Mg", 0.5298, 0.8395, 0.9045], ["Mg", 0.2341, 0.5264, 0.8824], ["O", 0.9775, 0.8036, 0.8485], ["O", 0.4635, 0.9945, 0.6178], ["Mg", 0.3566, 0.4409, 0.6985], ["O", 0.6436, 0.5014, 0.763], ["O", 0.9193, 0.2091, 0.5457], ["Mg", 0.2975, 0.7074, 0.9301], ["O", 0.0219, 0.0642, 0.7843], ["Ge", 0.6811, 0.484, 0.5887], ["O", 0.9136, 0.5688, 0.7851], ["Mg", 0.6813, 0.6062, 0.9034], ["O", 0.8885, 0.403, 0.4683], ["O", 0.547, 0.4824, 0.8856], ["O", 0.715, 0.1144, 0.9451], ["Mg", 0.4912, 0.45, 0.781], ["Mg", 0.3082, 0.6113, 0.7737], ["O", 0.462, 0.6102, 0.797], ["O", 0.8708, 0.9745, 0.5653], ["Mg", 0.6289, 0.0314, 0.5086], ["O", 0.8087, 0.1059, 0.6392], ["O", 0.8651, 0.7021, 0.4873], ["Mg", 0.0204, 0.1843, 0.8962], ["O", 0.4374, 0.2216, 0.5237], ["O", 0.5765, 0.3036, 0.9604], ["Mg", 0.9007, 0.4969, 0.8951], ["Mg", 0.3597, 0.9955, 0.6662], ["Mg", 0.4526, 0.1008, 0.5732], ["Mg", 0.5538, 0.1691, 0.9233], ["O", 0.1093, 0.5706, 0.4684], ["O", 0.3214, 0.5228, 0.9339], ["O", 0.2872, 0.7336, 0.7326], ["O", 0.3621, 0.1131, 0.8443], ["O", 0.4024, 0.2528, 0.9129], ["Ge", 0.5542, 0.8249, 0.6989], ["O", 0.4372, 0.2538, 0.6028], ["O", 0.4844, 0.7737, 0.5502], ["O", 0.5744, 0.2411, 0.7554], ["Ge", 0.604, 0.3675, 0.8579], ["O", 0.7859, 0.9499, 0.8199], ["Mg", 0.6718, 0.5037, 0.7054], ["O", 0.9303, 0.3213, 0.648], ["Mg", 0.8391, 0.6489, 0.6457], ["O", 0.5329, 0.0192, 0.8055], ["O", 0.8442, 0.2344, 0.7866], ["O", 0.0116, 0.746, 0.7246], ["O", 0.2883, 0.1932, 0.7783], ["O", 0.7813, 0.4986, 0.5496], ["Ge", 0.5926, 0.1311, 0.7203], ["O", 0.2554, 0.7873, 0.4968], ["O", 0.5152, 0.4519, 0.676], ["Mg", 0.1354, 0.5448, 0.5273], ["Mg", 0.3441, 0.8895, 0.7489], ["Mg", 0.2727, 0.2243, 0.951], ["O", 0.1461, 0.7588, 0.653], ["O", 0.6825, 0.3174, 0.5069], ["Mg", 0.5762, 0.2755, 0.5604], ["Mg", 0.3011, 0.7128, 0.6723], ["O", 0.7149, 0.0499, 0.7375], ["O", 0.9887, 0.5858, 0.6291], ["O", 0.3382, 0.4496, 0.7563], ["Mg", 0.3575, 0.3812, 0.5216], ["O", 0.7638, 0.4772, 0.9318], ["O", 0.4117, 0.6644, 0.6188], ["Mg", 0.6373, 0.4796, 0.5062], ["Mg", 0.0003, 0.648, 0.8276], ["O", 0.0605, 0.5614, 0.8757], ["Mg", 0.965, 0.1567, 0.6666], ["Mg", 0.062, 0.7337, 0.6038], ["O", 0.4548, 0.0712, 0.716], ["Mg", 0.0229, 0.8475, 0.6785], ["O", 0.4436, 0.7817, 0.9509]]}, "structure_after_r2scan": {"lattice_angstrom": [[11.782, 0.0, 0.0], [0.0, 11.782, 0.0], [0.0, 0.0, 33.278]], "sites_fractional": [["Ga", 0.0467, 0.0008, 0.4467], ["In", 0.199, 0.248, 0.4426], ["Ga", 0.9804, 0.4942, 0.4423], ["In", 0.2037, 0.6985, 0.4469], ["Ga", 0.5069, 0.025, 0.4366], ["In", 0.7634, 0.2631, 0.4483], ["Ga", 0.5107, 0.5133, 0.4357], ["In", 0.7275, 0.7218, 0.4465], ["As", 0.0986, 0.3802, 0.3951], ["As", 0.3744, 0.1461, 0.3994], ["As", 0.1172, 0.858, 0.3993], ["As", 0.3765, 0.6314, 0.4006], ["As", 0.6213, 0.3704, 0.3969], ["As", 0.896, 0.1209, 0.4065], ["As", 0.6124, 0.8712, 0.4018], ["As", 0.8782, 0.629, 0.398], ["Ga", 0.9932, 0.2429, 0.3541], ["In", 0.2505, 0.9983, 0.3563], ["Ga", 0.995, 0.7479, 0.3534], ["In", 0.2512, 0.4995, 0.3543], ["Ga", 0.5003, 0.2515, 0.3532], ["In", 0.7531, 0.9998, 0.358], ["Ga", 0.4994, 0.7536, 0.3544], ["In", 0.7522, 0.5007, 0.3533], ["As", 0.1151, 0.125, 0.3098], ["As", 0.385, 0.375, 0.3098], ["As", 0.1151, 0.625, 0.3098], ["As", 0.385, 0.875, 0.3098], ["As", 0.6151, 0.125, 0.3098], ["As", 0.885, 0.375, 0.3098], ["As", 0.6151, 0.625, 0.3098], ["As", 0.885, 0.875, 0.3098], ["Ga", 0.0, 0.0, 0.2655], ["In", 0.25, 0.25, 0.2655], ["Ga", 0.0, 0.5, 0.2655], ["In", 0.25, 0.75, 0.2655], ["Ga", 0.5, 0.0, 0.2655], ["In", 0.75, 0.25, 0.2655], ["Ga", 0.5, 0.5, 0.2655], ["In", 0.75, 0.75, 0.2655], ["As", 0.1151, 0.375, 0.2213], ["As", 0.385, 0.125, 0.2213], ["As", 0.1151, 0.875, 0.2213], ["As", 0.385, 0.625, 0.2213], ["As", 0.6151, 0.375, 0.2213], ["As", 0.885, 0.125, 0.2213], ["As", 0.6151, 0.875, 0.2213], ["As", 0.885, 0.625, 0.2213], ["Ga", 0.0, 0.25, 0.177], ["In", 0.25, 0.0, 0.177], ["Ga", 0.0, 0.75, 0.177], ["In", 0.25, 0.5, 0.177], ["Ga", 0.5, 0.25, 0.177], ["In", 0.75, 0.0, 0.177], ["Ga", 0.5, 0.75, 0.177], ["In", 0.75, 0.5, 0.177], ["As", 0.1151, 0.125, 0.1328], ["As", 0.385, 0.375, 0.1328], ["As", 0.1151, 0.625, 0.1328], ["As", 0.385, 0.875, 0.1328], ["As", 0.6151, 0.125, 0.1328], ["As", 0.885, 0.375, 0.1328], ["As", 0.6151, 0.625, 0.1328], ["As", 0.885, 0.875, 0.1328], ["Ga", 0.9994, 0.9982, 0.0873], ["In", 0.2449, 0.2547, 0.0866], ["Ga", 0.9989, 0.4989, 0.0885], ["In", 0.2558, 0.7456, 0.0854], ["Ga", 0.5004, 0.9975, 0.09], ["In", 0.754, 0.2481, 0.0875], ["Ga", 0.4991, 0.5051, 0.0898], ["In", 0.7466, 0.7566, 0.0847], ["As", 0.1103, 0.3832, 0.0415], ["As", 0.3922, 0.1251, 0.0468], ["As", 0.1063, 0.8631, 0.0412], ["As", 0.3981, 0.622, 0.0401], ["As", 0.6223, 0.3903, 0.048], ["As", 0.8969, 0.1302, 0.043], ["As", 0.6119, 0.8904, 0.0407], ["As", 0.8855, 0.6188, 0.0427], ["Ga", 0.9922, 0.2671, 0.9938], ["In", 0.2573, 0.989, 0.0079], ["Ga", 0.0174, 0.7101, 0.9951], ["In", 0.2475, 0.5048, 0.996], ["Ga", 0.4809, 0.2873, 0.0094], ["In", 0.7458, 0.0312, 0.9978], ["Ga", 0.525, 0.7451, 0.9948], ["In", 0.7724, 0.48, 0.9956], ["O", 0.6448, 0.2504, 0.8852], ["O", 0.1626, 0.814, 0.9071], ["O", 0.4921, 0.8285, 0.7519], ["Mg", 0.7244, 0.0181, 0.8889], ["O", 0.6582, 0.333, 0.6086], ["O", 0.0473, 0.3498, 0.7916], ["Mg", 0.8018, 0.2556, 0.848], ["O", 0.891, 0.7922, 0.6335], ["O", 0.8608, 0.1023, 0.8702], ["O", 0.0421, 0.1675, 0.7194], ["Ge", 0.1854, 0.0216, 0.5841], ["O", 0.7666, 0.7223, 0.5706], ["Mg", 0.2593, 0.2396, 0.632], ["O", 0.3633, 0.893, 0.8758], ["O", 0.466, 0.4245, 0.4791], ["Ge", 0.788, 0.789, 0.9522], ["O", 0.612, 0.1287, 0.4596], ["O", 0.79, 0.6081, 0.8645], ["O", 0.1192, 0.8897, 0.579], ["O", 0.6611, 0.5648, 0.6316], ["O", 0.6656, 0.6997, 0.9638], ["Mg", 0.0222, 0.4989, 0.7668], ["O", 0.5952, 0.1643, 0.6729], ["Mg", 0.8361, 0.8809, 0.5075], ["Mg", 0.7538, 0.2555, 0.6573], ["O", 0.1472, 0.6515, 0.974], ["O", 0.5497, 0.6626, 0.7006], ["O", 0.0095, 0.4126, 0.5482], ["O", 0.2078, 0.9762, 0.7184], ["Mg", 0.1273, 0.293, 0.5508], ["Mg", 0.4269, 0.8145, 0.6108], ["O", 0.4369, 0.996, 0.4864], ["Mg", 0.6971, 0.3292, 0.7625], ["Mg", 0.4946, 0.5803, 0.6522], ["Ge", 0.4386, 0.006, 0.8548], ["Mg", 0.4279, 0.3987, 0.9366], ["Mg", 0.7639, 0.9846, 0.692], ["O", 0.1657, 0.3577, 0.6067], ["O", 0.9235, 0.3324, 0.8786], ["Mg", 0.5299, 0.2683, 0.4753], ["Mg", 0.7231, 0.2878, 0.9421], ["O", 0.4611, 0.3186, 0.8271], ["O", 0.8367, 0.8825, 0.9879], ["Mg", 0.2122, 0.339, 0.7914], ["Mg", 0.1171, 0.7637, 0.7711], ["O", 0.0314, 0.6791, 0.5535], ["Mg", 0.5162, 0.2991, 0.6487], ["Mg", 0.2406, 0.7968, 0.8533], ["Mg", 0.6171, 0.8988, 0.7874], ["O", 0.7431, 0.3631, 0.7024], ["Mg", 0.4213, 0.1628, 0.7914], ["O", 0.6053, 0.104, 0.57], ["Mg", 0.078, 0.5693, 0.6711], ["Mg", 0.1862, 0.0547, 0.8189], ["Mg", 0.2034, 0.9739, 0.9072], ["Mg", 0.5954, 0.017, 0.6329], ["Mg", 0.8382, 0.6914, 0.7504], ["O", 0.8534, 0.3239, 0.9794], ["O", 0.3423, 0.3389, 0.9891], ["O", 0.66, 0.891, 0.6011], ["Mg", 0.0874, 0.8186, 0.5243], ["O", 0.5734, 0.7165, 0.8749], ["O", 0.7485, 0.8566, 0.9078], ["Mg", 0.4518, 0.6179, 0.8572], ["Mg", 0.8726, 0.63, 0.5389], ["O", 0.9282, 0.9745, 0.6927], ["O", 0.2625, 0.0538, 0.9526], ["Mg", 0.9697, 0.0691, 0.5367], ["Mg", 0.5541, 0.6606, 0.7656], ["Mg", 0.0766, 0.3111, 0.6919], ["Mg", 0.4147, 0.6154, 0.5573], ["O", 0.2979, 0.6532, 0.8716], ["O", 0.1014, 0.1295, 0.5632], ["O", 0.0988, 0.0566, 0.8708], ["O", 0.6168, 0.5959, 0.4666], ["O", 0.2299, 0.2826, 0.5038], ["Mg", 0.9966, 0.3955, 0.6084], ["O", 0.5433, 0.0146, 0.8929], ["O", 0.2115, 0.3787, 0.8517], ["Mg", 0.036, 0.9914, 0.7381], ["O", 0.6233, 0.8984, 0.6796], ["Ge", 0.8002, 0.8488, 0.5964], ["Mg", 0.622, 0.805, 0.5486], ["Mg", 0.7726, 0.0992, 0.581], ["O", 0.3893, 0.8187, 0.6731], ["Mg", 0.2692, 0.4986, 0.6106], ["O", 0.0785, 0.2268, 0.9499], ["O", 0.6765, 0.9034, 0.5073], ["O", 0.9178, 0.707, 0.9476], ["Mg", 0.3291, 0.2699, 0.8632], ["Mg", 0.3121, 0.119, 0.5031], ["Mg", 0.756, 0.7806, 0.851], ["O", 0.6981, 0.728, 0.7864], ["O", 0.9896, 0.9451, 0.496], ["O", 0.1164, 0.6126, 0.797], ["Mg", 0.3617, 0.8744, 0.517], ["O", 0.2083, 0.8863, 0.8032], ["O", 0.2182, 0.0715, 0.6322], ["O", 0.2419, 0.5381, 0.6677], ["Mg", 0.7985, 0.0595, 0.7931], ["O", 0.2414, 0.2754, 0.6886], ["O", 0.2813, 0.5118, 0.5495], ["Mg", 0.7338, 0.5531, 0.8099], ["Mg", 0.8602, 0.3504, 0.527], ["O", 0.3052, 0.0166, 0.5513], ["O", 0.0311, 0.4592, 0.711], ["O", 0.5422, 0.4897, 0.559], ["Mg", 0.0212, 0.7317, 0.9013], ["O", 0.695, 0.3929, 0.8275], ["Mg", 0.9605, 0.9713, 0.8469], ["O", 0.1659, 0.087, 0.4658], ["Mg", 0.8792, 0.4522, 0.6881], ["O", 0.8022, 0.6054, 0.7001], ["Mg", 0.2216, 0.1431, 0.725], ["Mg", 0.0456, 0.3981, 0.8481], ["Mg", 0.9725, 0.2107, 0.7733], ["Mg", 0.5075, 0.8363, 0.9068], ["Mg", 0.2093, 0.5208, 0.8849], ["O", 0.95, 0.798, 0.8518], ["O", 0.4371, 0.9801, 0.6215], ["Mg", 0.3202, 0.4209, 0.7006], ["O", 0.6193, 0.4933, 0.762], ["O", 0.8623, 0.1897, 0.5438], ["Mg", 0.2772, 0.7015, 0.9336], ["O", 0.9771, 0.044, 0.7906], ["Ge", 0.6652, 0.4759, 0.59], ["O", 0.8845, 0.5666, 0.7863], ["Mg", 0.6585, 0.5974, 0.9053], ["O", 0.8805, 0.3981, 0.4692], ["O", 0.5249, 0.4749, 0.8873], ["O", 0.6985, 0.1097, 0.9452], ["Mg", 0.4669, 0.4372, 0.7803], ["Mg", 0.2803, 0.596, 0.779], ["O", 0.4376, 0.5945, 0.8001], ["O", 0.8653, 0.9523, 0.5656], ["Mg", 0.5941, 0.0432, 0.5117], ["O", 0.7876, 0.0925, 0.6416], ["O", 0.8468, 0.724, 0.4916], ["Mg", 0.9944, 0.1776, 0.8979], ["O", 0.4445, 0.2215, 0.5238], ["O", 0.5605, 0.2996, 0.9617], ["Mg", 0.8774, 0.4915, 0.8974], ["Mg", 0.3317, 0.9873, 0.6707], ["Mg", 0.4311, 0.1019, 0.581], ["Mg", 0.536, 0.1649, 0.9245], ["O", 0.0956, 0.5696, 0.4715], ["O", 0.3015, 0.5157, 0.9359], ["O", 0.2587, 0.7242, 0.741], ["O", 0.3358, 0.1109, 0.8474], ["O", 0.3833, 0.2491, 0.9151], ["Ge", 0.5203, 0.8106, 0.7004], ["O", 0.4113, 0.2482, 0.6085], ["O", 0.4596, 0.7787, 0.5517], ["O", 0.5467, 0.233, 0.7563], ["Ge", 0.5788, 0.3606, 0.8582], ["O", 0.7318, 0.9432, 0.8279], ["Mg", 0.6555, 0.511, 0.7049], ["O", 0.9377, 0.2896, 0.6529], ["Mg", 0.8141, 0.6376, 0.6429], ["O", 0.4918, 0.0069, 0.8059], ["O", 0.8103, 0.224, 0.788], ["O", 0.9774, 0.7911, 0.7418], ["O", 0.2516, 0.1798, 0.781], ["O", 0.7706, 0.4897, 0.5522], ["Ge", 0.5612, 0.118, 0.7228], ["O", 0.2322, 0.7851, 0.4998], ["O", 0.4789, 0.4348, 0.6776], ["Mg", 0.116, 0.5429, 0.5306], ["Mg", 0.3152, 0.8821, 0.7543], ["Mg", 0.2542, 0.221, 0.9531], ["O", 0.1073, 0.732, 0.6594], ["O", 0.6733, 0.3157, 0.5054], ["Mg", 0.5777, 0.2656, 0.5581], ["Mg", 0.262, 0.7045, 0.6831], ["O", 0.68, 0.0349, 0.7423], ["O", 0.9441, 0.533, 0.6358], ["O", 0.3093, 0.4371, 0.7589], ["Mg", 0.3568, 0.3787, 0.5211], ["O", 0.7437, 0.4722, 0.934], ["O", 0.3898, 0.6428, 0.6143], ["Mg", 0.6306, 0.4772, 0.5066], ["Mg", 0.9657, 0.6409, 0.8309], ["O", 0.0343, 0.5548, 0.8789], ["Mg", 0.9499, 0.1227, 0.6678], ["Mg", 0.0493, 0.755, 0.6057], ["O", 0.4251, 0.0571, 0.7185], ["Mg", 0.9852, 0.8212, 0.6849], ["O", 0.4256, 0.7777, 0.9542]]}, "definitions": "The barrier for holes is the channel's valence edge less the insulator's, and that for electrons is the insulator's conduction edge less the channel's. By our own rule, the glass's valence edge passes over one filled level for every 20 anions, which in oxides usually puts it 0.2 to 0.7 eV under the highest, and with nitrogen can put it further. Its conduction edge passes over up to as many empty levels that are spread over fewer than ten atoms.", "run_times": ["r²SCAN and HSE06 on the channel's crystal in our DFT code (8 atoms): 279 s on 16 vCPUs (AMD EPYC).", "melt, quench and vibrations of the glass with PET-MAD, 6 runs (128 atoms): 1,660 to 3,538 s each on 4 vCPUs (AMD EPYC, Intel Xeon).", "r²SCAN relaxation of the glass in our DFT code, 6 runs (128 atoms): 88 to 801 s each on 16 vCPUs (AMD EPYC, Intel Xeon).", "levels of the glass in our DFT code, once with HSE06 and twice with dielectric-dependent PBE0, 6 runs (128 atoms): 299 to 597 s each on 16 vCPUs (AMD EPYC, Intel Xeon).", "melt and quench of the insulator on the channel with PET-MAD, 10 runs (276 atoms): 666 to 2,208 s each on 16 vCPUs (AMD EPYC, Intel Xeon).", "r²SCAN relaxation of the stack in our DFT code, 10 runs (276 atoms): 274 to 683 s each on 16 vCPUs (AMD EPYC, Intel Xeon)."]}